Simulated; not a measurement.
{"reaction": "Ti(NMe2)3(dmae) → Ti(NMe2)3 + dmae", "what": "Loss of dmae from tris(dimethylamido)(2-dimethylaminoethoxo)titanium as a radical, in the gas", "ligands": {"NMe2": "dimethylamido", "dmae": "2-dimethylaminoethoxo"}, "about": "Each species is calculated as one uncharged molecule in vacuum, in its lowest form found, whatever its form in a real solid, liquid or vapour. Molecules are chosen to fill series, and some have never been made.", "series": ["Loss of dmae from M(NMe2)3(dmae) as a radical, in the gas", "Loss of X from Ti(NMe2)3X as a radical, in the gas"], "method": {"program": "The DFT code, in Gaussian basis sets, with all electrons and scalar relativity (X2C).", "structures": "Shapes, conformers and spins were searched with the learned potential OrbMol-v2. The lowest few of each spin were then relaxed in PBE0-D3(BJ), which also gave the harmonic vibrations. That used x2c-TZVPPall on C and H, and the energies' basis on other atoms.", "energies": "Single points on those structures, each with a search for lower electronic states, in x2c-TZVPPall (quadruple zeta from K on) with added diffuse functions, and with no counterpoise correction. Open shells are unrestricted, and so is a singlet where that lowers it. Each species has the spin that is lowest in ωB97M-V, which is the main method. ωB97M(2) is a double hybrid. Its second-order term can fail badly for a partly filled d shell, above all in the first row.", "CCSD(T)": "On restricted Hartree–Fock orbitals, in x2c-TZVPPall, plus MP2's change on going to x2c-QZVPPall with added diffuse functions. Hf to Hg instead have cc-pwCVTZ-PP and cc-pwCVQZ-PP, with core potentials. The valence is correlated, with any shells just under it, and the rest is frozen. It isn't extrapolated to a complete basis.", "thermal_terms": "An ideal gas at 1 bar, of rigid rotors with PBE0-D3(BJ)'s unscaled harmonic vibrations. The entropy of modes under about 100 cm⁻¹ is damped by Grimme's formula. Only one conformer counts, so entropies and free energies of floppy molecules are rough. All the methods share these terms, and the spin–orbit shift.", "charges_and_bond_orders": "Intrinsic charges and spin populations come from the DFT code's own form of intrinsic atomic orbitals, and bond orders are Wiberg–Mayer indices in similar orbitals.", "spin_orbit_coupling": "Only degenerate radicals' first-order lowering is counted, from their PBE0 orbitals, or for a free atom from the DFT code's built-in PBE atom."}, "check_against_measurements": "This reaction counts as unchecked, as the check had too few cases like it. On 30 measured transition metals' bond enthalpies (nearly all to F, Cl or methyl, and none of them to Zr or Hf), ωB97M-V is off by a mean of 18 kJ/mol (4.8%), and passes the marks that were set beforehand.", "check_of_the_search": "Of 139 random reactions that were searched again, with 2.5 times the effort and other random starts, 0 of 263 species and 2 of 32 saddles came out over 4 kJ/mol lower. The largest fall in a barrier was 41 kJ/mol (13%). The reaction enthalpies moved by a mean of 0.1 kJ/mol (0.04%). That leaves out 1 whose repeat hadn't ended.", "doubts": ["Some of these results are doubtful; see the notes after them."], "products_less_reactants": {"enthalpy_at_298_K_kJ_per_mol": {"ωB97M-V": 432.3, "PBE0-D3(BJ)": 412.9, "r²SCAN-D4": 417.6, "ωB97M(2)": 458.2, "CCSD(T)": 474.5}, "agreement": "The 5 values agree on its sign. They span 62 kJ/mol, or 14% of ωB97M-V's.", "its_parts_kJ_per_mol": {"ωB97M-V electronic energy": 444.7, "spin–orbit shift": 0.0, "PBE0-D3(BJ) zero-point energy": -15.4, "heating to 298 K": 3.0}, "PBE0-D3(BJ)_entropy_at_298_K_J_per_mol_K": 224, "ωB97M-V_Gibbs_energy_at_1_bar_kJ_per_mol": {"298 K": 366, "500 K": 320, "700 K": 275}, "D3(BJ)_dispersion's_part_of_PBE0's_value_kJ_per_mol": 40.9}, "the_broken_bond_in_PBE0-D3(BJ)": {"ligand": "dmae", "binds": "by 2 of its 2 possible donor atoms", "distances_Å": {"Ti–O": 1.853, "Ti–N": 2.635}, "sum_of_those_bonds'_orders": 0.98, "ligand's_intrinsic_charge_e": -0.37, "ligand's_Bader_charge_e": -0.6, "electronic_energy_to_part_the_unrelaxed_fragments_kJ_per_mol": 520, "their_relaxation_afterwards_kJ_per_mol": {"the rest": -61, "the ligand": -33}}, "ceilings_on_the_rate": {"method": "A rough ceiling, as no path was searched: the equilibrium constant, times the rate at which the two products would rejoin if every collision of hard spheres 5 Å across did so, and at most kT/h. A barrier to rejoining, a change of spin or the need to line up makes the real rate lower, perhaps by powers of ten. It's the forward rate alone, in the high-pressure limit, so a small molecule at a reactor's pressure can be far slower, and a surface far faster. The rates aren't checked against measurements, and an error of 10 kJ/mol changes one 8-fold at 300 °C. The methods share their entropies, whose error can be tenfold too, and isn't in the spread.", "200 °C": {"log10_of_the_rate_per_s": {"ωB97M-V": -26.3, "PBE0-D3(BJ)": -24.1, "r²SCAN-D4": -24.7, "ωB97M(2)": -29.1, "CCSD(T)": -30.9}, "spread_across_methods_in_powers_of_ten": 6.8, "in_ωB97M-V": {"set_by": "the products' parting", "ΔH_kJ_per_mol": 431, "log10_of_the_prefactor_of_exp(−ΔH/RT)_per_s": 21.3}}, "300 °C": {"log10_of_the_rate_per_s": {"ωB97M-V": -18.0, "PBE0-D3(BJ)": -16.2, "r²SCAN-D4": -16.6, "ωB97M(2)": -20.3, "CCSD(T)": -21.8}, "spread_across_methods_in_powers_of_ten": 5.6, "in_ωB97M-V": {"set_by": "the products' parting", "ΔH_kJ_per_mol": 430, "log10_of_the_prefactor_of_exp(−ΔH/RT)_per_s": 21.2}}, "400 °C": {"log10_of_the_rate_per_s": {"ωB97M-V": -12.2, "PBE0-D3(BJ)": -10.7, "r²SCAN-D4": -11.0, "ωB97M(2)": -14.2, "CCSD(T)": -15.4}, "spread_across_methods_in_powers_of_ten": 4.8, "in_ωB97M-V": {"set_by": "the products' parting", "ΔH_kJ_per_mol": 429, "log10_of_the_prefactor_of_exp(−ΔH/RT)_per_s": 21.1}}}, "species": [{"species": "Ti(NMe2)3(dmae)", "name": "tris(dimethylamido)(2-dimethylaminoethoxo)titanium", "formula": "C10H28N4OTi", "spin": "singlet", "starts_relaxed": {"by the learned potential": 36, "by DFT, until clearly higher": 3}, "in_PBE0-D3(BJ)": {"bonds_to_the_centre": [{"ligand": "NMe2", "count": 3, "distances_Å": {"Ti–N": 1.914}, "bond_order": 0.95, "relaxed_force_constant_N_per_m": 278, "ligand's_intrinsic_charge_e": -0.32}, {"ligand": "dmae", "count": 1, "binds": "by 2 of its 2 possible donor atoms", "distances_Å": {"Ti–O": 1.853, "Ti–N": 2.635}, "sum_of_those_bonds'_orders": 0.98, "ligand's_intrinsic_charge_e": -0.37}], "angles_degrees": {"N–Ti–N": [84, 90, 97, 103, 109, 165], "N–Ti–O": [71, 97, 116, 128]}, "centre's_charge_e": {"intrinsic": 1.38, "Bader": 2.18}, "dipole_moment_D": 2.8, "highest_filled_level_eV": -5.32, "orbital_gap_eV": 4.8, "zero_point_energy_kJ_per_mol": 1024.6, "entropy_at_298_K_J_per_mol_K": 648, "strongest_harmonic_infrared_bands_[cm⁻¹,km/mol]": [[991, 378], [1168, 209], [2957, 523], [2970, 339], [2988, 212]], "atoms_Å": "Ti 0.000 0.000 0.000; C -0.530 2.954 -0.253; N -0.213 1.816 0.564; C -0.276 2.141 1.968; H -0.446 2.704 -1.310; H -1.553 3.319 -0.070; H 0.147 3.797 -0.045; H 0.407 2.968 2.214; H 0.009 1.283 2.577; H -1.286 2.458 2.268; C -2.338 -1.706 0.846; N -1.789 -0.679 0.006; C -2.823 0.161 -0.544; H -1.551 -2.276 1.338; H -2.963 -2.411 0.276; H -2.976 -1.283 1.637; H -3.430 0.634 0.242; H -2.398 0.958 -1.157; H -3.506 -0.417 -1.184; C -0.182 0.062 -3.017; N 0.522 0.372 -1.807; C 1.759 1.064 -2.047; H 0.411 -0.579 -3.691; H -0.428 0.970 -3.591; H -1.115 -0.460 -2.798; H 2.259 1.303 -1.104; H 2.457 0.473 -2.659; H 1.596 2.016 -2.576; O 1.077 -0.562 1.399; C 1.861 -1.687 1.592; C 1.272 -2.857 0.821; N 0.912 -2.418 -0.518; C -0.006 -3.335 -1.167; C 2.096 -2.248 -1.344; H 2.895 -1.496 1.273; H 1.907 -1.945 2.657; H 0.359 -3.188 1.321; H 1.968 -3.711 0.802; H 0.453 -4.318 -1.346; H -0.895 -3.471 -0.554; H -0.316 -2.918 -2.126; H 2.643 -3.196 -1.456; H 2.767 -1.510 -0.906; H 1.804 -1.890 -2.329"}}, {"species": "Ti(NMe2)3", "name": "tris(dimethylamido)titanium", "formula": "C6H18N3Ti", "spin": "doublet", "⟨S²⟩_in_ωB97M-V": 0.754, "starts_relaxed": {"by the learned potential": 32, "by DFT, until clearly higher": 1}, "in_PBE0-D3(BJ)": {"bonds_to_the_centre": [{"ligand": "NMe2", "count": 3, "distances_Å": {"Ti–N": 1.912}, "bond_order": 0.94, "relaxed_force_constant_N_per_m": 294, "ligand's_intrinsic_charge_e": -0.37}], "angles_degrees": {"N–Ti–N": [120]}, "centre's_charge_e": {"intrinsic": 1.12, "Bader": 1.73}, "centre's_intrinsic_spin_population": 1.11, "dipole_moment_D": 0.0, "highest_filled_level_eV": -4.65, "orbital_gap_eV": 4.0, "zero_point_energy_kJ_per_mol": 640.9, "entropy_at_298_K_J_per_mol_K": 517, "strongest_harmonic_infrared_bands_[cm⁻¹,km/mol]": [[599, 210], [991, 456], [1292, 172], [2966, 762], [3002, 274]], "atoms_Å": "Ti 0.000 0.000 0.000; C 2.470 1.646 0.042; N 1.031 1.610 0.056; C 0.455 2.928 0.118; H 2.889 0.636 0.031; H 2.859 2.181 -0.837; H 2.869 2.151 0.934; H 0.750 3.463 1.033; H -0.637 2.882 0.096; H 0.770 3.545 -0.736; C -2.789 -0.985 0.243; N -1.807 -0.005 0.630; C -2.342 0.972 1.542; H -2.372 -1.697 -0.473; H -3.659 -0.514 -0.237; H -3.162 -1.555 1.107; H -2.731 0.500 2.455; H -1.574 1.685 1.849; H -3.170 1.542 1.092; C 1.922 -1.640 -1.560; N 0.781 -1.607 -0.683; C 0.298 -2.927 -0.370; H 1.687 -2.147 -2.507; H 2.773 -2.170 -1.108; H 2.254 -0.629 -1.811; H -0.545 -2.882 0.324; H -0.036 -3.466 -1.269; H 1.077 -3.539 0.106"}}, {"species": "dmae", "name": "2-dimethylaminoethoxyl radical", "formula": "C4H10NO", "smiles": "CN(C)CC[O]", "spin": "doublet", "⟨S²⟩_in_ωB97M-V": 0.758}], "notes_on_the_results": {"doubts": ["ωB97M-V's reaction energy is 42 kJ/mol below CCSD(T)'s 487 (both electronic), so the main value is unsure."]}, "run_times": ["search over shapes, conformers and spins, with the learned potential OrbMol-v2, 3 runs (16 to 44 atoms): 62 to 751 s each on 4 vCPUs (AMD EPYC).", "PBE0-D3(BJ) relaxations and vibrations, in the DFT code, 2 runs (28 to 44 atoms): 239 to 1,232 s each on 16 vCPUs (AMD EPYC).", "single points in four functionals, with PBE0's charges and bond orders, in the DFT code, 2 runs (28 to 44 atoms): 211 to 617 s each on 16 vCPUs (AMD EPYC).", "PBE0-D3(BJ) relaxations and vibrations, in the DFT code (16 atoms): 90 s on 4 vCPUs (AMD EPYC).", "single points in four functionals, with PBE0's charges and bond orders, in the DFT code (16 atoms): 119 s on 4 vCPUs (AMD EPYC).", "CCSD(T) in a triple-zeta basis, and MP2 in a quadruple-zeta one, in the DFT code, 2 runs (28 to 44 atoms): 116 to 239 s each on one H200.", "CCSD(T) in a triple-zeta basis, and MP2 in a quadruple-zeta one, in the DFT code (16 atoms): 837 s on 16 vCPUs (AMD EPYC).", "PBE0-D3(BJ) single points of the two unrelaxed fragments, in the DFT code (28 atoms): 27 s on 16 vCPUs (AMD EPYC)."]}